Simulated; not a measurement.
{"formula": "ScAlTeO6", "space_group": "P-31c", "property": "point defect", "of": {"defect": "O vacancy"}, "method": {"name": "DD-RSH-CAM supercell at one k-point, with the atoms held where r²SCAN left them after a search in PBEsol, and corrected for its size", "program": "VASP 6.6.1, with our DFT code for the band gap and the permittivities, and pydefect 0.10.1 for the correction", "known_error": "Seven anion vacancies' levels were 0.2 eV from measured ones on average."}, "notes": ["Charges from +2 to 0 were calculated, in a supercell of 72 atoms whose images lie 9.9 Å apart. There, at one mean-value k-point, away from Γ, VASP relaxed six defect structures with PBEsol, and then, with r²SCAN, the best at each charge that the defect held. A relaxation stops, often at its first step in the second functional, once it is predicted to gain under 4 meV more in the first or 8 meV in the second, and that gain is counted. One that runs out of steps may have up to 50 meV left. The size correction (after Kumagai and Oba) uses a static permittivity of 13.3 to 13.4 by axis.", "VASP then ran DD-RSH-CAM on three of the defect's structures and on the perfect cell, with the atoms held. Those are the states that were stable in r²SCAN or might become so, and the hybrid hasn't tested any other charge. The valence-band top is the perfect cell's highest level, moved by r²SCAN's step from its k-point to the true top, and the gap of 7.2 eV is DD-RSH-CAM's by our DFT code. These values leave out spin–orbit coupling, which hardly changes the ground state's gap. DD-RSH-CAM's share of exact exchange falls from 100% at short range to 26% at long range, which is the inverse of the crystal's electronic permittivity, and is half way between at 0.3 Å.", "The remaining notes are on the crystal's structure and ground state.", "The gap in r²SCAN is typically 20 to 30% too narrow, by our tests."], "caution": "Some of these results are doubtful; see the notes after them.", "values": {"host_band_gap_eV": 7.15, "stable_charges": [2, 1, 0], "further_charges_may_be_stable": true, "transition_levels": [{"charges": "+2/+1", "above_valence_band_eV": 3.22, "below_conduction_band_eV": 3.93}, {"charges": "+1/0", "above_valence_band_eV": 3.38, "below_conduction_band_eV": 3.77}]}, "structure": {"cell": {"a": 4.957, "c": 9.149}, "sites": [["Sc", "2b", 0, 0, 0], ["Al", "2c", "1/3", "2/3", 0.25], ["Te", "2d", "2/3", "1/3", 0.25], ["O", "12i", 0.0026, 0.355, 0.1361]], "relaxed_in": "r²SCAN", "starting_structure": "a calculated one from the Alexandria database"}, "ground_state": {"method": "r²SCAN", "program": "our DFT code", "energy_above_hull_meV_per_atom": 24, "magnetic_order": "none"}, "notes_on_the_results": {"notes": ["As the Fermi level rises through the gap, the defect's charge goes from +2 to +1, then 0. (+2/+1) lies 3.22 eV above the valence-band top and 3.93 eV below the conduction-band bottom. (+1/0) lies 3.38 eV above the valence-band top and 3.77 eV below the conduction-band bottom. No negative state was found to be stable in the gap.", "Counting from the valence-band top, the study from r²SCAN's energies, in HSE06's gap of 5.3 eV, has (+2/+1) at 2.07 eV; (+1/0) at 2.23 eV. That puts (+2/+1) 3.22 eV and (+1/0) 3.06 eV below HSE06's conduction-band bottom.", "At a charge of +2, its nearest Al (at first 1.90 Å away) moves about 0.25 Å outwards, its nearest Te (at first 1.92 Å away) moves about 0.25 Å outwards, and its nearest Sc (at first 2.15 Å away) moves about 0.3 Å outwards. At a charge of +1, with one unpaired electron and 92% of the atoms' spin on one Te and four O, its nearest Al (at first 1.90 Å away) moves about 0.3 Å outwards, its nearest Te (at first 1.92 Å away) moves by under 0.05 Å on average, and its nearest Sc (at first 2.15 Å away) moves about 0.25 Å outwards. At a charge of 0, its nearest Al (at first 1.90 Å away) moves about 0.25 Å outwards, its nearest Te (at first 1.92 Å away) moves about 0.2 Å inwards, and its nearest Sc (at first 2.15 Å away) moves about 0.25 Å outwards.", "At a charge of +1, DD-RSH-CAM leaves a force of 1.1 eV/Å, net of any in the perfect cell, on an atom, so that state might gain up to some tenths of an eV by relaxing.", "No run was made at a negative charge, since the search stops where PBEsol shows no level of the defect's own for more electrons, so such a state isn't ruled out.", "The charge +1 is stable by only 0.08 eV, which is within this method's error, so it may not be stable at all. In our tests on nine oxides of Zn, Cd or main-group metals, DD-RSH-CAM's gap was always wider than the measured one, by 0.7 eV on average. So this gap may be too wide, and levels may lie nearer one edge or both than is given."]}, "run_times": {"this_property": ["Our DFT code, r²SCAN DFPT permittivity and Born charges with their ground state (18 atoms, 75 k-points, further k-points of its own for the field's response): 13 s on 16 vCPUs (AMD EPYC).", "Our DFT code, RPA@r²SCAN dielectric matrix at one q-point with its ground state (18 atoms, 4 k-points, 812 empty bands, 150 eV screening cutoff): 11 s on 16 vCPUs (AMD EPYC).", "Our DFT code, DD-RSH-CAM single point (18 atoms, 32 k-points): 19 s on 16 vCPUs (Intel Xeon).", "Our DFT code, DD-RSH-CAM's screened stand-in single point with band energies (18 atoms, 32 k-points, bands at 3 k-points): 35 s on 16 vCPUs (AMD EPYC).", "Our DFT code, r²SCAN single point (18 atoms, 75 k-points): 7 s on 4 vCPUs (AMD EPYC).", "Our DFT code, HSE06 single point with band energies (18 atoms, 32 k-points, bands at 3 k-points): 35 s on 16 vCPUs (AMD EPYC).", "Our DFT code, r²SCAN single point with band energies (18 atoms, 144 k-points, bands at 4 k-points): 12 s on 4 vCPUs (AMD EPYC).", "Our DFT code, r²SCAN DFPT Γ-point phonons, permittivity and Born charges with their ground state (18 atoms, 75 k-points, further k-points of its own for the field's response): 35 s on 16 vCPUs (AMD EPYC).", "pydefect, finite-size charge corrections, 8 runs: 2 to 3 s each on 4 vCPUs, summing to 17 s.", "Its runs, timed or not, include those on the perfect crystal, and the semilocal search for the defect's structures."]}}